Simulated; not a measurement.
{"material": "amorphous Dy₀.₉Si₀.₁O₁.₅₅ on 4H-SiC", "family": "amorphous insulators on GaN and silicon carbide", "design": {"channel": "4H-SiC", "host": "Dy", "guest": "Si", "share": 0.1, "nitrogen": 0}, "what": "one cell of amorphous Dy₀.₉Si₀.₁O₁.₅₅", "formula": "Dy36O62Si4", "method": "Quenched from the melt with the learned potential PET-MAD, which also gave the vibrations, and relaxed with its cell in r²SCAN (our DFT code). The gap with vibrations is from one snapshot, so its difference from the gap at rest is noisy. A gap is at Γ. It passes over one filled level for every 20 anions, and up to as many empty ones that are spread over fewer than ten atoms. The optical permittivity is from r²SCAN in VASP.", "check_against_measurements": {"summary": "Barriers for holes were compared with 18 photoemission values from three groups, mostly of simple oxides on GaN. A change of insulator within one group's values was 0.63 eV off, against 1.03 eV for predicting no change, but among the metal oxides alone it was hardly better than predicting no change. Barriers for electrons failed the same check (1.6 eV off, no better than no change), and oxynitrides, the interface's own dipole and the other properties are unchecked.", "properties": {"barrier for holes": {"bar": "missed, with an error in a change of 0.63 eV, where 0.5 was allowed and predicting no change gives 1.03", "least_change_taken_as_resolved": "0.65 eV"}}, "failed": {"barrier for electrons": "an error in a change of 1.63 eV, against a bar of 0.50 and 1.60 for predicting no change"}}, "known_limit": "Against 12 measured cases on GaN and SiC, ten of this method's conduction edges were within about 0.8 eV, as often high as low. MgO's was about 3 eV too low, and that of an oxide of Al and Ti 1.5 eV too high. So a change in the barrier for electrons between insulators was no better than predicting none. Where our DFT code holds a lanthanide's 4f shell in the core, it uses pslibrary's PAW files with an added f projector. That projector was set by agreement with VASP, so a repeat in VASP isn't wholly independent.", "caveats": ["The learned potential treated Dy as Y. DFT has Dy with its 4f shell in the core, so the edges leave out any 4f levels.", "By our own rule, a cell is partly crystallised if its cations' strongest Bragg peak is over half a perfect crystal's. Glassy ones have 0.15 to 0.4 of it, and some lie between.", "The hybrid's gaps of these glasses can miss those of real films by about 2 eV either way. Silica's is 9.9 eV against a measured 8.9 (Afanas'ev and Stesmans, 2000), and MgO's barriers on GaN are 2.3 eV for holes and 0.1 for electrons, against a measured 1.2 and 2.8 (Supardan and colleagues, 2019)."], "quench_ps": 13.8, "partly_crystallised": false, "density_g_cm3": 7.453, "optical_permittivity_zz": 3.598, "gap_ev": {"r2scan": 3.86, "hse06": 4.84, "dielectric_dependent_pbe0": 5.821, "dielectric_dependent_pbe0_with_vibrations": 5.604}, "cations": {"Dy": {"anions_around": 6.028, "median_bond_angstrom": 2.273}, "Si": {"anions_around": 4.0, "median_bond_angstrom": 1.639}}, "largest_force_left_ev_angstrom": 0.04, "structure_from_learned_potential": {"lattice_angstrom": [[11.592, 0.0, 0.0], [0.0, 11.592, 0.0], [0.0, 0.0, 11.592]], "sites_fractional": [["O", 0.2178, 0.8743, 0.3405], ["Dy", 0.2618, 0.2276, 0.3987], ["Dy", 0.6343, 0.1642, 0.408], ["Dy", 0.2738, 0.5224, 0.2099], ["O", 0.9224, 0.0832, 0.9913], ["O", 0.8871, 0.3063, 0.775], ["O", 0.6899, 0.0487, 0.0512], ["Dy", 0.815, 0.1792, 0.1182], ["Dy", 0.0487, 0.6589, 0.9601], ["Dy", 0.5348, 0.4182, 0.0781], ["O", 0.2176, 0.9847, 0.0176], ["O", 0.0222, 0.3414, 0.5836], ["Dy", 0.9546, 0.5621, 0.4474], ["Dy", 0.2614, 0.3386, 0.9261], ["O", 0.8756, 0.6009, 0.6113], ["O", 0.1234, 0.352, 0.7832], ["O", 0.7663, 0.5312, 0.4058], ["O", 0.7049, 0.5184, 0.0698], ["Dy", 0.1936, 0.4602, 0.6304], ["O", 0.505, 0.6494, 0.8423], ["Dy", 0.2374, 0.839, 0.1416], ["Dy", 0.708, 0.5258, 0.5841], ["O", 0.0773, 0.8745, 0.5994], ["O", 0.6889, 0.0794, 0.7998], ["O", 0.8848, 0.5825, 0.8955], ["Dy", 0.7798, 0.6893, 0.0469], ["O", 0.5242, 0.2554, 0.764], ["Dy", 0.8715, 0.7212, 0.752], ["O", 0.0803, 0.1171, 0.4699], ["Dy", 0.805, 0.9639, 0.9141], ["O", 0.4532, 0.2292, 0.4018], ["O", 0.0422, 0.1492, 0.7269], ["Dy", 0.3428, 0.6041, 0.9324], ["O", 0.5789, 0.0846, 0.574], ["O", 0.6063, 0.9904, 0.3142], ["O", 0.9537, 0.6466, 0.1314], ["O", 0.9965, 0.1737, 0.2357], ["Dy", 0.0852, 0.0839, 0.9188], ["O", 0.9639, 0.4088, 0.3243], ["O", 0.2276, 0.7444, 0.9786], ["O", 0.8131, 0.1551, 0.5427], ["Si", 0.0128, 0.2882, 0.7157], ["Dy", 0.9332, 0.2391, 0.4142], ["O", 0.6269, 0.3397, 0.5397], ["Si", 0.0175, 0.7268, 0.2275], ["O", 0.1672, 0.218, 0.0283], ["Dy", 0.0747, 0.0099, 0.3029], ["O", 0.3091, 0.0963, 0.7609], ["O", 0.066, 0.7111, 0.7717], ["Dy", 0.7129, 0.2409, 0.6863], ["O", 0.755, 0.8785, 0.5242], ["O", 0.1497, 0.6684, 0.2432], ["Dy", 0.391, 0.9564, 0.3785], ["O", 0.3286, 0.3434, 0.5656], ["O", 0.3987, 0.7994, 0.4884], ["O", 0.1315, 0.9364, 0.8025], ["O", 0.2247, 0.3518, 0.261], ["O", 0.5016, 0.8577, 0.7683], ["O", 0.9008, 0.9862, 0.3703], ["Dy", 0.4246, 0.7055, 0.6467], ["O", 0.4553, 0.0099, 0.9817], ["O", 0.8934, 0.3508, 0.0816], ["O", 0.8438, 0.9159, 0.7312], ["O", 0.2557, 0.0918, 0.2757], ["O", 0.4208, 0.2539, 0.0385], ["Dy", 0.0611, 0.3294, 0.1615], ["Dy", 0.6553, 0.942, 0.6656], ["Dy", 0.908, 0.9862, 0.5613], ["Dy", 0.5642, 0.1581, 0.9306], ["O", 0.6479, 0.8097, 0.9457], ["O", 0.5747, 0.411, 0.2624], ["Dy", 0.5764, 0.9197, 0.1239], ["Dy", 0.7675, 0.8637, 0.3438], ["O", 0.3999, 0.9178, 0.1898], ["Dy", 0.3276, 0.1091, 0.1057], ["O", 0.676, 0.7322, 0.7261], ["Dy", 0.1729, 0.0476, 0.6287], ["O", 0.7698, 0.2453, 0.2972], ["O", 0.9445, 0.7278, 0.3458], ["Dy", 0.4275, 0.1803, 0.621], ["Si", 0.587, 0.7601, 0.831], ["O", 0.3466, 0.5602, 0.3757], ["Dy", 0.3297, 0.9361, 0.8586], ["O", 0.7077, 0.7951, 0.1803], ["O", 0.3151, 0.0706, 0.5146], ["O", 0.4137, 0.5709, 0.1021], ["O", 0.5215, 0.5559, 0.5806], ["O", 0.3205, 0.5552, 0.7306], ["O", 0.9006, 0.8001, 0.9416], ["Dy", 0.4981, 0.4423, 0.7426], ["O", 0.6759, 0.289, 0.0081], ["O", 0.6869, 0.436, 0.7583], ["O", 0.4224, 0.4341, 0.9096], ["Dy", 0.4824, 0.4267, 0.4268], ["Dy", 0.2398, 0.7098, 0.4269], ["Dy", 0.767, 0.4346, 0.247], ["O", 0.1848, 0.4906, 0.0141], ["O", 0.2705, 0.8043, 0.7072], ["Si", 0.1316, 0.821, 0.7198], ["O", 0.1293, 0.5907, 0.5176], ["O", 0.0442, 0.8548, 0.1763], ["Dy", 0.8025, 0.4156, 0.9219]]}, "structure_after_r2scan": {"lattice_angstrom": [[11.587, 0.391, -0.081], [0.391, 11.689, 0.048], [-0.081, 0.048, 11.454]], "sites_fractional": [["O", 0.2138, 0.8791, 0.3378], ["Dy", 0.2772, 0.2418, 0.3918], ["Dy", 0.6369, 0.1627, 0.4075], ["Dy", 0.2679, 0.5331, 0.2046], ["O", 0.9273, 0.0781, 0.9913], ["O", 0.8902, 0.3096, 0.7628], ["O", 0.6966, 0.046, 0.0591], ["Dy", 0.8189, 0.1779, 0.1199], ["Dy", 0.0433, 0.6399, 0.9708], ["Dy", 0.5299, 0.4219, 0.0659], ["O", 0.2229, 0.9829, 0.0153], ["O", 0.0292, 0.336, 0.5721], ["Dy", 0.9466, 0.562, 0.4382], ["Dy", 0.2547, 0.345, 0.9327], ["O", 0.8771, 0.595, 0.6097], ["O", 0.1222, 0.3613, 0.7785], ["O", 0.7596, 0.5181, 0.4086], ["O", 0.6985, 0.5182, 0.0609], ["Dy", 0.1935, 0.4644, 0.6271], ["O", 0.5078, 0.6635, 0.8492], ["Dy", 0.2304, 0.8394, 0.1421], ["Dy", 0.7149, 0.5141, 0.5931], ["O", 0.1315, 0.8431, 0.5994], ["O", 0.6938, 0.0752, 0.8048], ["O", 0.8823, 0.5744, 0.8918], ["Dy", 0.7737, 0.6853, 0.0455], ["O", 0.5237, 0.249, 0.7659], ["Dy", 0.881, 0.7177, 0.75], ["O", 0.0573, 0.0883, 0.4785], ["Dy", 0.813, 0.9596, 0.9208], ["O", 0.459, 0.2432, 0.3946], ["O", 0.0596, 0.1549, 0.7258], ["Dy", 0.3392, 0.6186, 0.9097], ["O", 0.5854, 0.0871, 0.5756], ["O", 0.5996, 0.9938, 0.313], ["O", 0.948, 0.65, 0.1404], ["O", 0.0002, 0.1813, 0.239], ["Dy", 0.0869, 0.0872, 0.9139], ["O", 0.9593, 0.408, 0.3191], ["O", 0.2085, 0.7169, 0.0087], ["O", 0.8124, 0.1532, 0.5432], ["Si", 0.0195, 0.292, 0.7088], ["Dy", 0.93, 0.2411, 0.4139], ["O", 0.6274, 0.338, 0.5423], ["Si", 0.0099, 0.735, 0.2311], ["O", 0.1668, 0.2149, 0.0253], ["Dy", 0.0685, 0.0141, 0.3008], ["O", 0.3138, 0.0895, 0.7543], ["O", 0.0782, 0.7061, 0.783], ["Dy", 0.7118, 0.2355, 0.6905], ["O", 0.7602, 0.8794, 0.5228], ["O", 0.1422, 0.676, 0.2558], ["Dy", 0.3823, 0.9537, 0.3746], ["O", 0.3418, 0.3491, 0.5759], ["O", 0.3821, 0.8069, 0.4988], ["O", 0.1368, 0.9356, 0.7985], ["O", 0.2269, 0.3625, 0.2557], ["O", 0.5083, 0.8683, 0.7627], ["O", 0.8879, 0.9971, 0.3566], ["Dy", 0.4346, 0.7087, 0.6473], ["O", 0.4596, 0.0192, 0.9873], ["O", 0.8882, 0.3476, 0.0808], ["O", 0.8567, 0.9147, 0.7293], ["O", 0.257, 0.0983, 0.2784], ["O", 0.4159, 0.2592, 0.0373], ["Dy", 0.0593, 0.3379, 0.1608], ["Dy", 0.6649, 0.9419, 0.6701], ["Dy", 0.9075, 0.9878, 0.5532], ["Dy", 0.5683, 0.159, 0.9363], ["O", 0.6458, 0.8179, 0.9505], ["O", 0.5708, 0.419, 0.2519], ["Dy", 0.5764, 0.9225, 0.1272], ["Dy", 0.767, 0.8694, 0.3403], ["O", 0.3971, 0.9098, 0.1867], ["Dy", 0.3244, 0.1124, 0.1047], ["O", 0.6849, 0.7341, 0.7344], ["Dy", 0.1775, 0.0349, 0.6223], ["O", 0.7678, 0.2481, 0.2983], ["O", 0.9361, 0.7375, 0.3506], ["Dy", 0.426, 0.1749, 0.6257], ["Si", 0.5902, 0.7673, 0.8339], ["O", 0.3446, 0.5684, 0.3746], ["Dy", 0.3442, 0.9443, 0.862], ["O", 0.7034, 0.7871, 0.1848], ["O", 0.3133, 0.0807, 0.5088], ["O", 0.4018, 0.5669, 0.0866], ["O", 0.5317, 0.5607, 0.5768], ["O", 0.3243, 0.5659, 0.7045], ["O", 0.8949, 0.7874, 0.9418], ["Dy", 0.4859, 0.4314, 0.7219], ["O", 0.6775, 0.2858, 0.0094], ["O", 0.6751, 0.4248, 0.7628], ["O", 0.4052, 0.4399, 0.891], ["Dy", 0.491, 0.4382, 0.4201], ["Dy", 0.2254, 0.7165, 0.4378], ["Dy", 0.7609, 0.433, 0.2409], ["O", 0.1572, 0.4764, 0.0296], ["O", 0.2919, 0.7804, 0.7702], ["Si", 0.1536, 0.8087, 0.7382], ["O", 0.1203, 0.5834, 0.5056], ["O", 0.0323, 0.8611, 0.1785], ["Dy", 0.7989, 0.4151, 0.9183]]}, "run_times": ["r²SCAN and HSE06 on the channel's crystal in our DFT code (8 atoms): 8 s on 16 vCPUs (Intel Xeon).", "melt, quench and vibrations of the glass with PET-MAD, 6 runs (102 atoms): 1,871 to 2,344 s each on 4 vCPUs (AMD EPYC, Intel Xeon).", "r²SCAN relaxation of the glass in our DFT code, 6 runs (102 atoms): 235 to 372 s each on 16 vCPUs (AMD EPYC, Intel Xeon).", "levels of the glass in our DFT code, once with HSE06 and twice with dielectric-dependent PBE0, 6 runs (102 atoms): 291 to 630 s each on 16 vCPUs (AMD EPYC, Intel Xeon).", "melt and quench of the insulator on the channel with PET-MAD, 10 runs (272 atoms): 1,136 to 2,006 s each on 16 vCPUs (AMD EPYC).", "r²SCAN relaxation of the stack in our DFT code, 10 runs (368 atoms): 207 to 500 s each on 16 vCPUs (Intel Xeon)."]}